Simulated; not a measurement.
{"formula": "La2NiGa12", "space_group": "P4/nbm", "property": "surface energy and work function", "of": {"face": "(1 0 0)", "terminations": ["2 Ga, with 4 Ga at 0.39 Å beneath it as cut", "La2NiGa4, with 2 Ga at 1.13 Å beneath it as cut"]}, "method": {"name": "r²SCAN on a slab", "program": "dft", "known_error": "In our r²SCAN tests, work functions were 0.2 eV too low on average and up to 0.7 (37 faces of 16 crystals), and five elements' mean surface energies within 21% of measurement; compounds' are untested."}, "notes": ["The slab has no spin, so any moment that Ni would take up at the face is left out.", "The surface stress is rough: in our test on one face of a metal, it went from 0.8 to 1.9 N/m with the mesh and the thickness.", "The slab's two sides differ, so its energy and stress are their means, and any pair of numbers is in the order of the terminations.", "The slab is bare and stoichiometric. A learned potential (PET-OMat) chose its cut and starting positions, from which r²SCAN relaxed it, with its middle held. A reconstruction may have been missed, and no other thickness was tried."], "caution": "Some of these results are doubtful; see the notes after them.", "values": {"mean_surface_energy_J_per_m2": 1.01, "work_function_eV": [4.39, 3.79], "mean_tensile_surface_stress_averaged_over_directions_N_per_m": 0.0, "outer_atoms_move_out_from_slab_middle_A": [{"Ga": -0.53}, {"La": -0.11, "Ni": -0.35, "Ga": {"least": -0.08, "greatest": 0.23}}]}, "structure": {"origin_choice": 2, "cell": {"a": 6.066, "c": 15.443}, "sites": [["La", "4h", 0.75, 0.25, 0.2427], ["Ni", "2c", 0.75, 0.25, 0], ["Ga", "4g", 0.25, 0.25, 0.1795], ["Ga", "4g", 0.25, 0.25, 0.3394], ["Ga", "8m", 0.0003, 0.9997, 0.0823], ["Ga", "8m", 0.0643, 0.9357, 0.5724]], "relaxed_in": "r²SCAN", "starting_structure": "a measured one from the Crystallography Open Database", "slab": {"atoms": 60, "thickness_A": 12.1, "surface_cell": {"a": 6.07, "b": 15.44, "gamma": 90.0}}}, "ground_state": {"method": "r²SCAN", "program": "dft", "energy_above_hull_meV_per_atom": 2, "magnetic_order": "none"}, "notes_on_the_results": {"notes": ["The cut breaks 21.4 Ga–Ga (2.60 to 3.19 Å), 14.9 La–Ga (3.19 to 3.38 Å) and 4.3 Ni–Ga (2.49 to 2.50 Å) bonds per nm², for the two new faces together.", "Another cut of this face gives 1.04 J/m², as the mean of its two sides.", "Another cut of this face, which the learned potential puts about as low or lower, wasn't calculated to the end or failed a check."]}, "run_times": {"this_property": ["The learned potential PET-OMat, first guess at the structure, which DFT may not use (30 atoms): 12 s on 4 vCPUs (Intel Xeon).", "The learned potential PET-OMat, screening and relaxations of candidate slabs, 5 runs: from 90 s (at most 112 atoms, 1 face) to 5.1 min (at most 153 atoms, 5 faces) on 16 vCPUs, summing to 14 min.", "r²SCAN relaxation in a fixed cell, 6 runs (cell with vacuum): from 74 s (30 atoms, 36 k-points, 12 steps) to 13 min (90 atoms, 12 k-points, 16 steps) on 16 vCPUs (AMD EPYC), summing to 28 min.", "r²SCAN single point, 9 runs: from 23 s (30 atoms, 405 k-points) to 3.6 min (90 atoms, 27 k-points, cell with vacuum) on 16 vCPUs (AMD EPYC), summing to 16 min.", "Together these used 16 vCPU-hours.", "These runs were for 6 cuts of its faces together."]}}